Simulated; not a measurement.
{"formula": "NaH2PO4·2H2O", "space_group": "P2_12_12_1", "property": "infrared spectrum", "method": {"name": "r²SCAN, from the harmonic vibrations at Γ and the Born charges", "program": "dft", "known_error": "In our tests of r²SCAN on 200 measured infrared and Raman lines of 41 crystals, half of the frequencies were within 1.6% and nine in ten within 7%, soft ones worst, but no intensity was compared with a measurement."}, "notes": ["By symmetry, the optical modes are 42A, seen in Raman spectra alone; and 41B1 + 41B2 + 41B3, seen in both Raman and infrared spectra.", "Only a few kinds of bond are examined in naming a mode's motion, so it may also stretch others.", "The lines are at their harmonic, transverse frequencies. Stability away from Γ wasn't calculated. Intensities are areas, averaged over directions and for a mole of the formula as it's written. A relative one has the largest as 100, and is null where symmetry forbids the line. Brackets give the direction of the field that is absorbed. Only the main shares of the kinetic energy are given.", "The remaining notes are on the crystal's structure and ground state.", "The gap in r²SCAN is typically 20 to 30% too narrow, by our tests."], "caution": "Some of these results are doubtful; see the notes after them.", "values": {"infrared_active_lines": 123, "strongest_line_cm-1": 2643, "its_intensity_km_per_mol": 3513, "total_intensity_km_per_mol": 15635, "highest_polar_longitudinal_frequency_cm-1": 3721, "lines": [{"frequency_cm-1": 62, "symmetry": "A", "relative_intensity": null, "raman_active": true, "kinetic_energy": "O 72%, P 20%", "motion": "shifts H₂PO₄ groups"}, {"frequency_cm-1": 76, "symmetry": "A", "relative_intensity": null, "raman_active": true, "kinetic_energy": "O 73%"}, {"frequency_cm-1": 87, "symmetry": "B1 (∥ c)", "relative_intensity": 0, "raman_active": true, "kinetic_energy": "O 72%, Na 17%"}, {"frequency_cm-1": 89, "symmetry": "B3 (∥ a)", "relative_intensity": 0, "raman_active": true, "kinetic_energy": "O 79%"}, {"frequency_cm-1": 91, "symmetry": "A", "relative_intensity": null, "raman_active": true, "kinetic_energy": "O 71%, Na 20%"}, {"frequency_cm-1": 93, "symmetry": "B2 (∥ b)", "relative_intensity": 0, "raman_active": true, "kinetic_energy": "O 73%, P 19%", "motion": "shifts H₂PO₄ groups"}, {"frequency_cm-1": 94, "symmetry": "A", "relative_intensity": null, "raman_active": true, "kinetic_energy": "O 68%, P 21%", "motion": "shifts H₂PO₄ groups"}, {"frequency_cm-1": 95, "symmetry": "B1 (∥ c)", "relative_intensity": 0, "raman_active": true, "kinetic_energy": "O 75%, P 15%"}, {"frequency_cm-1": 96, "symmetry": "B3 (∥ a)", "relative_intensity": 0, "raman_active": true, "kinetic_energy": "O 86%"}, {"frequency_cm-1": 96, "symmetry": "B1 (∥ c)", "relative_intensity": 0, "raman_active": true, "kinetic_energy": "O 59%, Na 26%"}, {"frequency_cm-1": 103, "symmetry": "B2 (∥ b)", "relative_intensity": 0, "raman_active": true, "kinetic_energy": "O 68%, Na 27%"}, {"frequency_cm-1": 104, "symmetry": "A", "relative_intensity": null, "raman_active": true, "kinetic_energy": "O 64%, Na 30%"}, {"frequency_cm-1": 112, "symmetry": "B2 (∥ b)", "relative_intensity": 0, "raman_active": true, "kinetic_energy": "O 72%, P 22%", "motion": "shifts H₂PO₄ groups"}, {"frequency_cm-1": 119, "symmetry": "B1 (∥ c)", "relative_intensity": 0, "raman_active": true, "kinetic_energy": "O 70%, Na 16%"}, {"frequency_cm-1": 121, "symmetry": "B3 (∥ a)", "relative_intensity": 0, "raman_active": true, "kinetic_energy": "O 65%, Na 27%"}, {"frequency_cm-1": 123, "symmetry": "B3 (∥ a)", "relative_intensity": 0, "raman_active": true, "kinetic_energy": "O 65%, Na 28%"}, {"frequency_cm-1": 124, "symmetry": "B2 (∥ b)", "relative_intensity": 0, "raman_active": true, "kinetic_energy": "O 61%, Na 27%"}, {"frequency_cm-1": 128, "symmetry": "B2 (∥ b)", "relative_intensity": 0, "raman_active": true, "kinetic_energy": "O 79%"}, {"frequency_cm-1": 132, "symmetry": "B3 (∥ a)", "relative_intensity": 0, "raman_active": true, "kinetic_energy": "O 83%"}, {"frequency_cm-1": 133, "symmetry": "B1 (∥ c)", "relative_intensity": 0, "raman_active": true, "kinetic_energy": "O 76%"}, {"frequency_cm-1": 135, "symmetry": "A", "relative_intensity": null, "raman_active": true, "kinetic_energy": "O 82%"}, {"frequency_cm-1": 147, "symmetry": "B3 (∥ a)", "relative_intensity": 0, "raman_active": true, "kinetic_energy": "O 65%, Na 18%"}, {"frequency_cm-1": 149, "symmetry": "A", "relative_intensity": null, "raman_active": true, "kinetic_energy": "O 73%, Na 19%", "motion": "shifts H₂O groups"}, {"frequency_cm-1": 156, "symmetry": "B3 (∥ a)", "relative_intensity": 0, "raman_active": true, "kinetic_energy": "O 60%, Na 33%"}, {"frequency_cm-1": 156, "symmetry": "B1 (∥ c)", "relative_intensity": 0, "raman_active": true, "kinetic_energy": "O 80%"}, {"frequency_cm-1": 163, "symmetry": "B2 (∥ b)", "relative_intensity": 0, "raman_active": true, "kinetic_energy": "O 74%", "motion": "shifts H₂O groups"}, {"frequency_cm-1": 164, "symmetry": "B3 (∥ a)", "relative_intensity": 0, "raman_active": true, "kinetic_energy": "O 78%", "motion": "shifts H₂O groups"}, {"frequency_cm-1": 171, "symmetry": "B2 (∥ b)", "relative_intensity": 0, "raman_active": true, "kinetic_energy": "O 58%, Na 37%"}, {"frequency_cm-1": 172, "symmetry": "B1 (∥ c)", "relative_intensity": 0, "raman_active": true, "kinetic_energy": "O 68%, Na 20%"}, {"frequency_cm-1": 174, "symmetry": "A", "relative_intensity": null, "raman_active": true, "kinetic_energy": "O 60%, Na 29%"}, {"frequency_cm-1": 176, "symmetry": "A", "relative_intensity": null, "raman_active": true, "kinetic_energy": "Na 53%, O 39%"}, {"frequency_cm-1": 180, "symmetry": "B1 (∥ c)", "relative_intensity": 2, "raman_active": true, "kinetic_energy": "O 57%, Na 27%"}, {"frequency_cm-1": 183, "symmetry": "B2 (∥ b)", "relative_intensity": 0, "raman_active": true, "kinetic_energy": "O 57%, Na 37%"}, {"frequency_cm-1": 195, "symmetry": "B1 (∥ c)", "relative_intensity": 0, "raman_active": true, "kinetic_energy": "O 64%, Na 30%"}, {"frequency_cm-1": 197, "symmetry": "B3 (∥ a)", "relative_intensity": 1, "raman_active": true, "kinetic_energy": "Na 45%, O 40%"}, {"frequency_cm-1": 200, "symmetry": "A", "relative_intensity": null, "raman_active": true, "kinetic_energy": "O 77%", "motion": "shifts H₂O groups"}, {"frequency_cm-1": 200, "symmetry": "B2 (∥ b)", "relative_intensity": 0, "raman_active": true, "kinetic_energy": "O 75%, Na 18%", "motion": "shifts H₂O groups"}, {"frequency_cm-1": 207, "symmetry": "A", "relative_intensity": null, "raman_active": true, "kinetic_energy": "O 70%, Na 23%", "motion": "shifts H₂O groups"}, {"frequency_cm-1": 209, "symmetry": "B1 (∥ c)", "relative_intensity": 0, "raman_active": true, "kinetic_energy": "O 81%", "motion": "shifts H₂O groups"}, {"frequency_cm-1": 211, "symmetry": "B3 (∥ a)", "relative_intensity": 0, "raman_active": true, "kinetic_energy": "O 72%"}, {"frequency_cm-1": 217, "symmetry": "B1 (∥ c)", "relative_intensity": 0, "raman_active": true, "kinetic_energy": "O 72%, Na 22%", "motion": "shifts H₂O groups"}, {"frequency_cm-1": 222, "symmetry": "B2 (∥ b)", "relative_intensity": 0, "raman_active": true, "kinetic_energy": "O 80%", "motion": "shifts H₂O groups"}, {"frequency_cm-1": 223, "symmetry": "B3 (∥ a)", "relative_intensity": 0, "raman_active": true, "kinetic_energy": "O 63%, Na 27%", "motion": "shifts H₂O groups"}, {"frequency_cm-1": 232, "symmetry": "B2 (∥ b)", "relative_intensity": 0, "raman_active": true, "kinetic_energy": "O 67%, Na 27%"}, {"frequency_cm-1": 233, "symmetry": "A", "relative_intensity": null, "raman_active": true, "kinetic_energy": "O 71%, Na 15%"}, {"frequency_cm-1": 234, "symmetry": "B1 (∥ c)", "relative_intensity": 0, "raman_active": true, "kinetic_energy": "O 51%, Na 44%"}, {"frequency_cm-1": 236, "symmetry": "B2 (∥ b)", "relative_intensity": 0, "raman_active": true, "kinetic_energy": "O 82%"}, {"frequency_cm-1": 249, "symmetry": "B3 (∥ a)", "relative_intensity": 0, "raman_active": true, "kinetic_energy": "O 67%, Na 24%", "motion": "shifts H₂O groups"}, {"frequency_cm-1": 250, "symmetry": "B1 (∥ c)", "relative_intensity": 0, "raman_active": true, "kinetic_energy": "O 80%", "motion": "shifts H₂O groups"}, {"frequency_cm-1": 251, "symmetry": "A", "relative_intensity": null, "raman_active": true, "kinetic_energy": "O 60%, Na 29%"}, {"frequency_cm-1": 256, "symmetry": "A", "relative_intensity": null, "raman_active": true, "kinetic_energy": "O 78%"}, {"frequency_cm-1": 258, "symmetry": "B3 (∥ a)", "relative_intensity": 0, "raman_active": true, "kinetic_energy": "O 69%"}, {"frequency_cm-1": 265, "symmetry": "B2 (∥ b)", "relative_intensity": 2, "raman_active": true, "kinetic_energy": "O 62%, Na 31%"}, {"frequency_cm-1": 272, "symmetry": "A", "relative_intensity": null, "raman_active": true, "kinetic_energy": "O 71%, Na 23%", "motion": "shifts H₂O groups"}, {"frequency_cm-1": 276, "symmetry": "B3 (∥ a)", "relative_intensity": 0, "raman_active": true, "kinetic_energy": "O 66%, Na 24%", "motion": "shifts H₂O groups"}, {"frequency_cm-1": 281, "symmetry": "B2 (∥ b)", "relative_intensity": 1, "raman_active": true, "kinetic_energy": "O 65%, Na 28%", "motion": "shifts H₂O groups"}, {"frequency_cm-1": 282, "symmetry": "B1 (∥ c)", "relative_intensity": 0, "raman_active": true, "kinetic_energy": "O 60%, Na 33%", "motion": "shifts H₂O groups"}, {"frequency_cm-1": 373, "symmetry": "A", "relative_intensity": null, "raman_active": true, "kinetic_energy": "O 95%", "motion": "bends H₂PO₄ groups"}, {"frequency_cm-1": 373, "symmetry": "B3 (∥ a)", "relative_intensity": 0, "raman_active": true, "kinetic_energy": "O 95%", "motion": "bends H₂PO₄ groups"}, {"frequency_cm-1": 384, "symmetry": "B2 (∥ b)", "relative_intensity": 0, "raman_active": true, "kinetic_energy": "O 94%", "motion": "bends H₂PO₄ groups"}, {"frequency_cm-1": 388, "symmetry": "B1 (∥ c)", "relative_intensity": 2, "raman_active": true, "kinetic_energy": "O 90%", "motion": "bends H₂PO₄ groups"}, {"frequency_cm-1": 396, "symmetry": "A", "relative_intensity": null, "raman_active": true, "kinetic_energy": "O 90%", "motion": "bends H₂PO₄ groups"}, {"frequency_cm-1": 412, "symmetry": "B3 (∥ a)", "relative_intensity": 0, "raman_active": true, "kinetic_energy": "O 90%", "motion": "bends H₂PO₄ groups"}, {"frequency_cm-1": 443, "symmetry": "B2 (∥ b)", "relative_intensity": 0, "raman_active": true, "kinetic_energy": "O 65%, H 34%", "motion": "bends H₂PO₄ groups"}, {"frequency_cm-1": 454, "symmetry": "B1 (∥ c)", "relative_intensity": 0, "raman_active": true, "kinetic_energy": "O 89%", "motion": "bends H₂PO₄ groups"}, {"frequency_cm-1": 459, "symmetry": "A", "relative_intensity": null, "raman_active": true, "kinetic_energy": "H 89%", "motion": "turns H₂O groups"}, {"frequency_cm-1": 467, "symmetry": "B2 (∥ b)", "relative_intensity": 2, "raman_active": true, "kinetic_energy": "H 81%", "motion": "turns H₂O groups"}, {"frequency_cm-1": 479, "symmetry": "B2 (∥ b)", "relative_intensity": 0, "raman_active": true, "kinetic_energy": "H 60%, O 33%", "motion": "turns H₂O groups"}, {"frequency_cm-1": 480, "symmetry": "A", "relative_intensity": null, "raman_active": true, "kinetic_energy": "H 57%, O 33%", "motion": "turns H₂O groups"}, {"frequency_cm-1": 490, "symmetry": "B3 (∥ a)", "relative_intensity": 4, "raman_active": true, "kinetic_energy": "O 61%, P 20%, H 19%", "motion": "bends H₂PO₄ groups"}, {"frequency_cm-1": 498, "symmetry": "A", "relative_intensity": null, "raman_active": true, "kinetic_energy": "O 48%, H 32%, P 20%", "motion": "bends H₂PO₄ groups"}, {"frequency_cm-1": 499, "symmetry": "B2 (∥ b)", "relative_intensity": 4, "raman_active": true, "kinetic_energy": "O 67%, P 19%", "motion": "bends H₂PO₄ groups"}, {"frequency_cm-1": 504, "symmetry": "B1 (∥ c)", "relative_intensity": 0, "raman_active": true, "kinetic_energy": "H 46%, O 41%"}, {"frequency_cm-1": 515, "symmetry": "B2 (∥ b)", "relative_intensity": 2, "raman_active": true, "kinetic_energy": "O 72%, P 23%", "motion": "bends H₂PO₄ groups"}, {"frequency_cm-1": 520, "symmetry": "B1 (∥ c)", "relative_intensity": 0, "raman_active": true, "kinetic_energy": "O 72%", "motion": "bends H₂PO₄ groups"}, {"frequency_cm-1": 524, "symmetry": "A", "relative_intensity": null, "raman_active": true, "kinetic_energy": "O 70%, P 23%", "motion": "bends H₂PO₄ groups"}, {"frequency_cm-1": 533, "symmetry": "B3 (∥ a)", "relative_intensity": 0, "raman_active": true, "kinetic_energy": "O 54%, H 36%", "motion": "bends H₂PO₄ groups"}, {"frequency_cm-1": 533, "symmetry": "B2 (∥ b)", "relative_intensity": 2, "raman_active": true, "kinetic_energy": "O 66%, P 20%", "motion": "bends H₂PO₄ groups"}, {"frequency_cm-1": 539, "symmetry": "B1 (∥ c)", "relative_intensity": 0, "raman_active": true, "kinetic_energy": "H 54%, O 35%"}, {"frequency_cm-1": 541, "symmetry": "B1 (∥ c)", "relative_intensity": 2, "raman_active": true, "kinetic_energy": "O 59%, H 27%", "motion": "bends H₂PO₄ groups"}, {"frequency_cm-1": 543, "symmetry": "B3 (∥ a)", "relative_intensity": 0, "raman_active": true, "kinetic_energy": "H 57%, O 36%", "motion": "turns H₂O groups"}, {"frequency_cm-1": 551, "symmetry": "A", "relative_intensity": null, "raman_active": true, "kinetic_energy": "O 73%", "motion": "bends H₂PO₄ groups"}, {"frequency_cm-1": 561, "symmetry": "B3 (∥ a)", "relative_intensity": 0, "raman_active": true, "kinetic_energy": "O 45%, H 41%", "motion": "bends H₂PO₄ groups"}, {"frequency_cm-1": 565, "symmetry": "B1 (∥ c)", "relative_intensity": 1, "raman_active": true, "kinetic_energy": "H 62%, O 32%", "motion": "turns H₂O groups"}, {"frequency_cm-1": 575, "symmetry": "B3 (∥ a)", "relative_intensity": 0, "raman_active": true, "kinetic_energy": "H 52%, O 43%"}, {"frequency_cm-1": 631, "symmetry": "B3 (∥ a)", "relative_intensity": 3, "raman_active": true, "kinetic_energy": "H 93%", "motion": "turns H₂O groups"}, {"frequency_cm-1": 640, "symmetry": "B1 (∥ c)", "relative_intensity": 5, "raman_active": true, "kinetic_energy": "H 93%", "motion": "turns H₂O groups"}, {"frequency_cm-1": 691, "symmetry": "A", "relative_intensity": null, "raman_active": true, "kinetic_energy": "H 93%", "motion": "turns H₂O groups"}, {"frequency_cm-1": 691, "symmetry": "B2 (∥ b)", "relative_intensity": 2, "raman_active": true, "kinetic_energy": "H 92%", "motion": "turns H₂O groups"}, {"frequency_cm-1": 692, "symmetry": "A", "relative_intensity": null, "raman_active": true, "kinetic_energy": "H 95%", "motion": "turns H₂O groups"}, {"frequency_cm-1": 697, "symmetry": "B1 (∥ c)", "relative_intensity": 3, "raman_active": true, "kinetic_energy": "H 96%", "motion": "turns H₂O groups"}, {"frequency_cm-1": 712, "symmetry": "B3 (∥ a)", "relative_intensity": 3, "raman_active": true, "kinetic_energy": "H 93%", "motion": "turns H₂O groups"}, {"frequency_cm-1": 719, "symmetry": "B2 (∥ b)", "relative_intensity": 0, "raman_active": true, "kinetic_energy": "H 94%", "motion": "turns H₂O groups"}, {"frequency_cm-1": 761, "symmetry": "B3 (∥ a)", "relative_intensity": 0, "raman_active": true, "kinetic_energy": "H 94%", "motion": "turns H₂O groups"}, {"frequency_cm-1": 764, "symmetry": "B1 (∥ c)", "relative_intensity": 2, "raman_active": true, "kinetic_energy": "H 93%", "motion": "turns H₂O groups"}, {"frequency_cm-1": 764, "symmetry": "B2 (∥ b)", "relative_intensity": 0, "raman_active": true, "kinetic_energy": "H 96%", "motion": "turns H₂O groups"}, {"frequency_cm-1": 765, "symmetry": "A", "relative_intensity": null, "raman_active": true, "kinetic_energy": "H 93%", "motion": "turns H₂O groups"}, {"frequency_cm-1": 827, "symmetry": "B3 (∥ a)", "relative_intensity": 4, "raman_active": true, "kinetic_energy": "H 87%", "motion": "turns H₂O groups"}, {"frequency_cm-1": 836, "symmetry": "B1 (∥ c)", "relative_intensity": 0, "raman_active": true, "kinetic_energy": "H 83%, O 16%", "motion": "turns H₂O groups"}, {"frequency_cm-1": 842, "symmetry": "A", "relative_intensity": null, "raman_active": true, "kinetic_energy": "H 89%", "motion": "turns H₂O groups"}, {"frequency_cm-1": 842, "symmetry": "B2 (∥ b)", "relative_intensity": 0, "raman_active": true, "kinetic_energy": "H 89%", "motion": "turns H₂O groups"}, {"frequency_cm-1": 875, "symmetry": "B1 (∥ c)", "relative_intensity": 1, "raman_active": true, "kinetic_energy": "O 76%, H 15%", "motion": "stretches P–O symmetrically"}, {"frequency_cm-1": 887, "symmetry": "B2 (∥ b)", "relative_intensity": 0, "raman_active": true, "kinetic_energy": "O 80%", "motion": "stretches P–O symmetrically"}, {"frequency_cm-1": 894, "symmetry": "B3 (∥ a)", "relative_intensity": 0, "raman_active": true, "kinetic_energy": "O 79%", "motion": "stretches P–O symmetrically"}, {"frequency_cm-1": 901, "symmetry": "A", "relative_intensity": null, "raman_active": true, "kinetic_energy": "O 77%, P 16%", "motion": "stretches P–O"}, {"frequency_cm-1": 924, "symmetry": "B1 (∥ c)", "relative_intensity": 0, "raman_active": true, "kinetic_energy": "H 86%", "motion": "bends H₂PO₄ groups"}, {"frequency_cm-1": 925, "symmetry": "B3 (∥ a)", "relative_intensity": 0, "raman_active": true, "kinetic_energy": "H 78%", "motion": "bends H₂PO₄ groups"}, {"frequency_cm-1": 929, "symmetry": "A", "relative_intensity": null, "raman_active": true, "kinetic_energy": "H 95%", "motion": "bends H₂PO₄ groups"}, {"frequency_cm-1": 933, "symmetry": "B2 (∥ b)", "relative_intensity": 0, "raman_active": true, "kinetic_energy": "H 96%", "motion": "bends H₂PO₄ groups"}, {"frequency_cm-1": 958, "symmetry": "A", "relative_intensity": null, "raman_active": true, "kinetic_energy": "O 63%, P 29%", "motion": "stretches P–O antisymmetrically"}, {"frequency_cm-1": 959, "symmetry": "B3 (∥ a)", "relative_intensity": 12, "raman_active": true, "kinetic_energy": "O 52%, P 28%, H 21%", "motion": "stretches P–O antisymmetrically"}, {"frequency_cm-1": 964, "symmetry": "B1 (∥ c)", "relative_intensity": 1, "raman_active": true, "kinetic_energy": "O 51%, P 30%, H 18%", "motion": "stretches P–O antisymmetrically"}, {"frequency_cm-1": 965, "symmetry": "B2 (∥ b)", "relative_intensity": 3, "raman_active": true, "kinetic_energy": "O 53%, P 32%, H 15%", "motion": "stretches P–O antisymmetrically"}, {"frequency_cm-1": 976, "symmetry": "A", "relative_intensity": null, "raman_active": true, "kinetic_energy": "H 87%", "motion": "bends H₂PO₄ groups"}, {"frequency_cm-1": 978, "symmetry": "B3 (∥ a)", "relative_intensity": 0, "raman_active": true, "kinetic_energy": "H 94%", "motion": "bends H₂PO₄ groups"}, {"frequency_cm-1": 995, "symmetry": "B1 (∥ c)", "relative_intensity": 0, "raman_active": true, "kinetic_energy": "H 85%", "motion": "bends H₂PO₄ groups"}, {"frequency_cm-1": 996, "symmetry": "B2 (∥ b)", "relative_intensity": 5, "raman_active": true, "kinetic_energy": "H 81%", "motion": "bends H₂PO₄ groups"}, {"frequency_cm-1": 1018, "symmetry": "A", "relative_intensity": null, "raman_active": true, "kinetic_energy": "O 59%, P 32%", "motion": "stretches P–O"}, {"frequency_cm-1": 1036, "symmetry": "B3 (∥ a)", "relative_intensity": 6, "raman_active": true, "kinetic_energy": "O 61%, P 35%", "motion": "stretches P–O"}, {"frequency_cm-1": 1055, "symmetry": "B2 (∥ b)", "relative_intensity": 11, "raman_active": true, "kinetic_energy": "O 64%, P 31%", "motion": "stretches P–O symmetrically"}, {"frequency_cm-1": 1082, "symmetry": "B1 (∥ c)", "relative_intensity": 0, "raman_active": true, "kinetic_energy": "O 59%, P 33%", "motion": "stretches P–O"}, {"frequency_cm-1": 1152, "symmetry": "A", "relative_intensity": null, "raman_active": true, "kinetic_energy": "O 55%, P 43%", "motion": "stretches P–O antisymmetrically"}, {"frequency_cm-1": 1153, "symmetry": "B1 (∥ c)", "relative_intensity": 20, "raman_active": true, "kinetic_energy": "O 52%, P 35%", "motion": "stretches P–O"}, {"frequency_cm-1": 1157, "symmetry": "B2 (∥ b)", "relative_intensity": 0, "raman_active": true, "kinetic_energy": "O 55%, P 41%", "motion": "stretches P–O antisymmetrically"}, {"frequency_cm-1": 1205, "symmetry": "B3 (∥ a)", "relative_intensity": 0, "raman_active": true, "kinetic_energy": "O 44%, P 33%, H 23%", "motion": "stretches P–O"}, {"frequency_cm-1": 1264, "symmetry": "B2 (∥ b)", "relative_intensity": 2, "raman_active": true, "kinetic_energy": "H 93%", "motion": "bends H₂PO₄ groups"}, {"frequency_cm-1": 1265, "symmetry": "A", "relative_intensity": null, "raman_active": true, "kinetic_energy": "H 94%", "motion": "bends H₂PO₄ groups"}, {"frequency_cm-1": 1281, "symmetry": "B1 (∥ c)", "relative_intensity": 5, "raman_active": true, "kinetic_energy": "H 87%", "motion": "bends H₂PO₄ groups"}, {"frequency_cm-1": 1290, "symmetry": "B3 (∥ a)", "relative_intensity": 0, "raman_active": true, "kinetic_energy": "H 79%", "motion": "bends H₂PO₄ groups"}, {"frequency_cm-1": 1314, "symmetry": "A", "relative_intensity": null, "raman_active": true, "kinetic_energy": "H 95%", "motion": "bends H₂PO₄ groups"}, {"frequency_cm-1": 1320, "symmetry": "B3 (∥ a)", "relative_intensity": 4, "raman_active": true, "kinetic_energy": "H 87%", "motion": "bends H₂PO₄ groups"}, {"frequency_cm-1": 1351, "symmetry": "B2 (∥ b)", "relative_intensity": 2, "raman_active": true, "kinetic_energy": "H 92%", "motion": "bends H₂PO₄ groups"}, {"frequency_cm-1": 1358, "symmetry": "B1 (∥ c)", "relative_intensity": 0, "raman_active": true, "kinetic_energy": "H 87%", "motion": "bends H₂PO₄ groups"}, {"frequency_cm-1": 1646, "symmetry": "B1 (∥ c)", "relative_intensity": 0, "raman_active": true, "kinetic_energy": "H 93%", "motion": "bends H₂O groups"}, {"frequency_cm-1": 1652, "symmetry": "B3 (∥ a)", "relative_intensity": 2, "raman_active": true, "kinetic_energy": "H 94%", "motion": "bends H₂O groups"}, {"frequency_cm-1": 1667, "symmetry": "A", "relative_intensity": null, "raman_active": true, "kinetic_energy": "H 94%", "motion": "bends H₂O groups"}, {"frequency_cm-1": 1675, "symmetry": "B2 (∥ b)", "relative_intensity": 0, "raman_active": true, "kinetic_energy": "H 94%", "motion": "bends H₂O groups"}, {"frequency_cm-1": 1689, "symmetry": "B2 (∥ b)", "relative_intensity": 3, "raman_active": true, "kinetic_energy": "H 94%", "motion": "bends H₂O groups"}, {"frequency_cm-1": 1689, "symmetry": "B3 (∥ a)", "relative_intensity": 0, "raman_active": true, "kinetic_energy": "H 94%", "motion": "bends H₂O groups"}, {"frequency_cm-1": 1692, "symmetry": "B1 (∥ c)", "relative_intensity": 0, "raman_active": true, "kinetic_energy": "H 94%", "motion": "bends H₂O groups"}, {"frequency_cm-1": 1695, "symmetry": "A", "relative_intensity": null, "raman_active": true, "kinetic_energy": "H 94%", "motion": "bends H₂O groups"}, {"frequency_cm-1": 2628, "symmetry": "A", "relative_intensity": null, "raman_active": true, "kinetic_energy": "H 92%", "motion": "stretches O–H"}, {"frequency_cm-1": 2631, "symmetry": "B3 (∥ a)", "relative_intensity": 25, "raman_active": true, "kinetic_energy": "H 92%", "motion": "stretches O–H"}, {"frequency_cm-1": 2639, "symmetry": "B2 (∥ b)", "relative_intensity": 80, "raman_active": true, "kinetic_energy": "H 92%", "motion": "stretches O–H"}, {"frequency_cm-1": 2640, "symmetry": "A", "relative_intensity": null, "raman_active": true, "kinetic_energy": "H 91%", "motion": "stretches O–H"}, {"frequency_cm-1": 2643, "symmetry": "B1 (∥ c)", "relative_intensity": 100, "raman_active": true, "kinetic_energy": "H 92%", "motion": "stretches O–H"}, {"frequency_cm-1": 2757, "symmetry": "B3 (∥ a)", "relative_intensity": 6, "raman_active": true, "kinetic_energy": "H 93%", "motion": "stretches O–H"}, {"frequency_cm-1": 2778, "symmetry": "B2 (∥ b)", "relative_intensity": 0, "raman_active": true, "kinetic_energy": "H 93%", "motion": "stretches O–H"}, {"frequency_cm-1": 2789, "symmetry": "B1 (∥ c)", "relative_intensity": 2, "raman_active": true, "kinetic_energy": "H 93%", "motion": "stretches O–H"}, {"frequency_cm-1": 3404, "symmetry": "A", "relative_intensity": null, "raman_active": true, "kinetic_energy": "H 94%", "motion": "stretches O–H"}, {"frequency_cm-1": 3405, "symmetry": "B1 (∥ c)", "relative_intensity": 20, "raman_active": true, "kinetic_energy": "H 94%", "motion": "stretches O–H"}, {"frequency_cm-1": 3412, "symmetry": "B2 (∥ b)", "relative_intensity": 4, "raman_active": true, "kinetic_energy": "H 95%", "motion": "stretches O–H"}, {"frequency_cm-1": 3418, "symmetry": "B3 (∥ a)", "relative_intensity": 15, "raman_active": true, "kinetic_energy": "H 95%", "motion": "stretches O–H"}, {"frequency_cm-1": 3498, "symmetry": "B1 (∥ c)", "relative_intensity": 0, "raman_active": true, "kinetic_energy": "H 96%", "motion": "stretches O–H symmetrically"}, {"frequency_cm-1": 3499, "symmetry": "A", "relative_intensity": null, "raman_active": true, "kinetic_energy": "H 96%", "motion": "stretches O–H symmetrically"}, {"frequency_cm-1": 3501, "symmetry": "B2 (∥ b)", "relative_intensity": 19, "raman_active": true, "kinetic_energy": "H 96%", "motion": "stretches O–H symmetrically"}, {"frequency_cm-1": 3514, "symmetry": "B3 (∥ a)", "relative_intensity": 0, "raman_active": true, "kinetic_energy": "H 96%", "motion": "stretches O–H symmetrically"}, {"frequency_cm-1": 3533, "symmetry": "B3 (∥ a)", "relative_intensity": 0, "raman_active": true, "kinetic_energy": "H 93%", "motion": "stretches O–H antisymmetrically"}, {"frequency_cm-1": 3540, "symmetry": "A", "relative_intensity": null, "raman_active": true, "kinetic_energy": "H 92%", "motion": "stretches O–H antisymmetrically"}, {"frequency_cm-1": 3541, "symmetry": "B1 (∥ c)", "relative_intensity": 19, "raman_active": true, "kinetic_energy": "H 93%", "motion": "stretches O–H antisymmetrically"}, {"frequency_cm-1": 3552, "symmetry": "B2 (∥ b)", "relative_intensity": 1, "raman_active": true, "kinetic_energy": "H 92%", "motion": "stretches O–H antisymmetrically"}, {"frequency_cm-1": 3711, "symmetry": "A", "relative_intensity": null, "raman_active": true, "kinetic_energy": "H 94%", "motion": "stretches O–H"}, {"frequency_cm-1": 3712, "symmetry": "B2 (∥ b)", "relative_intensity": 6, "raman_active": true, "kinetic_energy": "H 94%", "motion": "stretches O–H"}, {"frequency_cm-1": 3716, "symmetry": "B1 (∥ c)", "relative_intensity": 3, "raman_active": true, "kinetic_energy": "H 94%", "motion": "stretches O–H"}, {"frequency_cm-1": 3720, "symmetry": "B3 (∥ a)", "relative_intensity": 2, "raman_active": true, "kinetic_energy": "H 94%", "motion": "stretches O–H"}]}, "structure": {"cell": {"a": 6.548, "b": 7.183, "c": 11.259}, "sites": [["Na", "4a", 0.2175, 0.1091, 0.4216], ["H", "4a", 0.0143, 0.4347, 0.3766], ["H", "4a", 0.0159, 0.0959, 0.6518], ["H", "4a", 0.0936, 0.4713, 0.5039], ["H", "4a", 0.1244, 0.6495, 0.2556], ["H", "4a", 0.1427, 0.4709, 0.1802], ["H", "4a", 0.2252, 0.2654, 0.9669], ["P", "4a", 0.0419, 0.7839, 0.6517], ["O", "4a", 0.0236, 0.3785, 0.4554], ["O", "4a", 0.0452, 0.5453, 0.2264], ["O", "4a", 0.0528, 0.7741, 0.7847], ["O", "4a", 0.0687, 0.9872, 0.6022], ["O", "4a", 0.1823, 0.2204, 0.8846], ["O", "4a", 0.1977, 0.6653, 0.5861]], "relaxed_in": "r²SCAN", "starting_structure": "a measured one from the Crystallography Open Database"}, "ground_state": {"method": "r²SCAN", "program": "dft", "energy_above_hull_meV_per_atom": 0, "magnetic_order": "none"}, "notes_on_the_results": {"notes": ["The Born charges, as means over directions and each element's atoms, are 1.09 for Na, 0.63 for H, 3.14 for P and −1.34 for O. A line's dipole needn't follow from the mean Born charges, since their principal values run from 0.21 to 2.04 for H and from −2.37 to −0.71 for O.", "A proton lies in a short hydrogen bond, which harmonic vibrations describe poorly."]}, "run_times": {"this_property": ["r²SCAN DFPT Γ-point phonons, permittivity and Born charges with their ground state (56 atoms, 18 k-points, further k-points of its own for the field's response): 3.0 min on 16 vCPUs (Intel Xeon)."]}}